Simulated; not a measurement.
{"formula": "Cs2CdSn3Se8", "space_group": "P2_12_12_1", "property": "point defect", "of": {"defect": "F on Se's site", "site": ["Se", "4a", 0.2358, 0.6323, 0.1588]}, "method": {"name": "HSE06 supercell at one k-point, with the atoms held where r²SCAN+rVV10 left them after a search in PBEsol, and corrected for its size", "program": "VASP 6.6.1, with our DFT code for the band gap and the permittivities, and pydefect 0.10.1 for the correction"}, "notes": ["Only the nearest neighbours are listed, so longer bonds may be left out.", "The remaining notes are on the crystal's structure and ground state.", "The gap in r²SCAN+rVV10 is typically 20 to 30% too narrow, by our tests."], "caution": "Some of these results are doubtful; see the notes after them.", "values": {"host_band_gap_eV": 2.02, "stable_charges": null, "transition_levels": [{"charges": "+1/-1", "above_valence_band_eV": null, "below_conduction_band_eV": null}]}, "structure": {"cell": {"a": 7.962, "b": 12.67, "c": 18.559}, "sites": [["Cs", "4a", 0.2442, 0.1844, 0.1565], ["Cs", "4a", 0.249, 0.8787, 0.0499], ["Cd", "4a", 0.0169, 0.9978, 0.3461], ["Sn", "4a", 0.0077, 0.479, 0.6535], ["Sn", "4a", 0.2341, 0.4258, 0.9847], ["Sn", "4a", 0.2393, 0.4433, 0.3231], ["Se", "4a", 0.0088, 0.1163, 0.9499], ["Se", "4a", 0.0151, 0.107, 0.7376], ["Se", "4a", 0.0253, 0.8751, 0.2298], ["Se", "4a", 0.0337, 0.8682, 0.4587], ["Se", "4a", 0.2358, 0.6323, 0.1588], ["Se", "4a", 0.2352, 0.6239, 0.9542], ["Se", "4a", 0.2411, 0.8596, 0.8506], ["Se", "4a", 0.2411, 0.6418, 0.3546]], "relaxed_in": "r²SCAN+rVV10", "starting_structure": "a measured one from the Crystallography Open Database"}, "ground_state": {"method": "r²SCAN+rVV10", "program": "our DFT code", "energy_above_hull_meV_per_atom": 0, "magnetic_order": "none"}, "notes_on_the_results": {"notes": ["Charges from +1 to −1 were calculated, in a supercell of 112 atoms whose images lie 15.0 Å apart. There, at one mean-value k-point, away from Γ, VASP relaxed 13 defect structures with PBEsol, and then, with r²SCAN+rVV10, the best at each charge that the defect held. A relaxation stops, often at its first step in the second functional, once it is predicted to gain under 4 meV more in the first or 8 meV in the second, and that gain is counted. One that runs out of steps may have up to 50 meV left. The size correction (after Kumagai and Oba) uses a static permittivity taken as 7.8 to 11.7 by axis. In our DFT code's perturbation theory with r²SCAN a polar vibration is too near zero in frequency to fix the permittivity, and that vibration is taken as real and very soft. Of three sites it is on the one that is lowest at a charge of +1, by 0.00 and 0.21 eV in PBEsol. Its other charges were started only there, and on another site its levels may differ. Of the eight sites that Se has, only three were calculated.", "VASP then ran HSE06 on four of the defect's structures and on the perfect cell, with the atoms held. Those are the states that were stable in r²SCAN or might become so, and the hybrid hasn't tested any other charge. The valence-band top is the perfect cell's highest level, moved by r²SCAN's step from its k-point to the true top, and the gap of 2.0 eV is HSE06's by our DFT code. These values leave out spin–orbit coupling, which narrows the ground state's gap by 0.08 eV.", "As the Fermi level rises through the gap, the defect's charge seems to go from +1 to −1. (+1/−1) isn't settled: at a charge of 0, the study in r²SCAN, with self-interaction taken out, traps its electron, and the hybrid binds it less than that study does, and by under 0.6 eV if at all, on a structure from that study. Whatever that state's energy, the charges +1 and −1 cross 1.64 eV above the valence-band top and 0.37 eV below the conduction-band bottom, so the donor level is at least that deep. The charge of −1 may not be stable at all, since the state at a charge of 0 may lie lower.", "Counting from the valence-band top, the study from r²SCAN+rVV10's energies, in the same gap, has (+1/−1) at 1.51 eV.", "At a charge of +1, it has 1 Sn at 2.02 Å and 1 Cd at 2.50 Å, where Se had 1 Sn at 2.48 Å and 1 Cd at 2.64 Å, and lies 1.2 Å off the site. At a charge of −1, it has 1 Sn at 2.21 Å and 1 Cd at 2.27 Å, where Se had 1 Sn at 2.48 Å and 1 Cd at 2.64 Å (of which 1 Sn is now 2.71 Å away), and lies 1.4 Å off the site.", "These further numbers aren't settled. A state at a charge of 0 isn't counted, since a carrier is bound less than in r²SCAN with its self-interaction taken out. If it is counted, then by HSE06's own states, at +1, 0 and −1, the metastable (+1/0) lies 0.15 eV below the conduction-band bottom."], "on_the_method": {"known_error": "Twenty donors' levels were 0.13 eV from measured ones on average, but the eight deeper than 0.1 eV were 0.3 off and the worst 1.2."}}, "run_times": {"this_property": ["Our DFT code, r²SCAN single point, 2 runs (56 atoms): 22 s (6 k-points) and 2.6 min (24 k-points) on 16 vCPUs.", "Our DFT code, r²SCAN single point with band energies, 3 runs (56 atoms, 6 k-points): from 2.4 min (bands at 27 k-points) to 6.4 min (bands at 14 k-points) on 16 vCPUs (Intel Xeon), summing to 13 min.", "Our DFT code, HSE06 single point with band energies (56 atoms, 4 k-points, bands at 1 k-point): 24 min on 32 vCPUs (Intel Xeon).", "Our DFT code, r²SCAN single point with band energies (56 atoms, 18 k-points, bands at 4 k-points): 55 s on 16 vCPUs (AMD EPYC).", "Our DFT code, r²SCAN DFPT Γ-point phonons, permittivity and Born charges with their ground state (56 atoms, 12 k-points, 24-point k-mesh for the density and further k-points of its own for the field's response): 31 min on 16 vCPUs (AMD EPYC).", "pydefect, finite-size charge corrections, 17 runs: 2 to 5 s each on 4 vCPUs, summing to 43 s.", "Its runs, timed or not, include those on the perfect crystal, and the semilocal search for the defect's structures."]}}